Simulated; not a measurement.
{"formula": "Mn3Al10", "space_group": "P6_3/mmc", "property": "thermal expansion", "method": {"name": "the quasi-harmonic approximation to first order (Grüneisen's relation), by finite displacements in r²SCAN", "program": "The DFT code for the forces and stresses, with our own scripts for the phonons and their sums", "known_error": "In our test of r²SCAN on 24 metals, mostly elements, the mean coefficient near 300 K was typically 10% from the measured one, and nine in ten were within 27%, while along an axis r²SCAN and PBEsol differed by up to 7 × 10⁻⁶/K in seven metals, and by 17 in a layered one."}, "notes": ["The phonons are frozen waves at one special wavevector, in a supercell of 52 atoms, with the crystal pulled and pushed by up to 0.8%.", "The modes and the stiffness are kept as at 0 K, so above 300 K a real crystal's coefficient usually rises further than these do.", "The full quasi-harmonic approximation, which lets the crystal soften as it swells, is no surer than the first order. Here the full approximation takes each frequency as a straight line in the strain. In our test on seven cubic crystals, a fifth to a third of its rise over the first-order value came from that simplification.", "In our test, a finer set of wavevectors typically moved the Grüneisen parameter of a group of modes by under 0.1, but by up to 0.4, and its mean frequency by up to 6%.", "The listed modes are at the volume of 0 K, and their Grüneisen parameters are for pressure from all sides. A single mode's is less sure than a group's, above all at a low frequency.", "In a metal the axes are much less sure than their mean.", "Left out are defects, melting and other changes of phase, and any anharmonicity beyond the modes' shift with strain.", "The spins are held in their order of 0 K at every temperature, so the change of volume as that order is lost, as in Invar, is left out too, as is their heat capacity.", "In our test the first-order coefficient in plain r²SCAN was 14 to 32% too low for Li, Na, K, Mg and Al.", "Heat's excitation of an ion's low-lying d or f levels isn't calculated, so where such levels are unequally filled the axes can be far off.", "In our test of r²SCAN on magnetic metals, the mean coefficient was 1% too high for Fe, 18% too high for Co, 19% too low for Ni (against values from memory), and 2.4 times the measured one for Cr, which is near its Néel point.", "A mean coefficient is over the directions, and at one temperature unless a range is named. The bulk moduli are Reuss's bound. Those at 0 and 300 K are the static lattice's at those temperatures' volumes, so they have only the softening that comes from swelling. The modes are grouped by frequency, and their Grüneisen parameters are weighted by heat capacity. Those, the thermal pressures and any compliances are at the volume of 0 K with zero-point motion, and the mean coefficient is the thermal pressure over three times the modulus there.", "The remaining notes are on the crystal's structure and ground state.", "r²SCAN can give a metal moments that are too large, or that the real one lacks, and can choose the wrong order."], "caution": "Some of these results are doubtful; see the notes after them.", "structure": {"cell": {"a": 7.517, "c": 7.864}, "sites": [["Mn", "6h", 0.1173, 0.2346, 0.25], ["Al", "2a", 0, 0, 0], ["Al", "6h", 0.4574, 0.9148, 0.25], ["Al", "12k", 0.2041, 0.4082, 0.5632]], "relaxed_in": "r²SCAN", "starting_structure": "a calculated one from the Materials Project"}, "values": {"mean_linear_expansion_at_300_K_1e-6_per_K": 13.7, "expansion_by_axis_at_300_K_1e-6_per_K": {"a": 12.4, "b": 12.4, "c": 16.5}, "thermal_pressure_by_axis_at_300_K_MPa_per_K": {"a": 4.1, "b": 4.1, "c": 3.9}, "compliances_at_0_K_per_TPa": {"S11 + S12": 4.18, "S13": -1.22, "S33": 6.76}, "mean_linear_expansion_by_temperature_1e-6_per_K": {"100 K": 6.6, "200 K": 12.0, "300 K": 13.7, "400 K": 14.5, "500 K": 14.8, "700 K": 15.2, "1000 K": 15.5, "1300 K": null}, "mean_linear_expansion_from_300_to_1000_K_1e-6_per_K": 15.0, "fully_quasi_harmonic_expansion_at_300_K_1e-6_per_K": 14.7, "electrons_part_of_expansion_1e-6_per_K": 0.1, "mean_gruneisen_parameter_at_300_K": 1.62, "mean_frequency_by_third_of_the_modes_cm-1": {"lowest": 167, "middle": 238, "highest": 332}, "gruneisen_parameter_by_third_of_the_modes": {"lowest": 1.7, "middle": 1.6, "highest": 1.6}, "part_of_mean_expansion_by_third_of_the_modes_1e-6_per_K": {"lowest": 5.0, "middle": 4.6, "highest": 4.1}, "thermal_pressure_at_300_K_MPa_per_K": 4.0, "zero_point_swelling_percent_of_volume": 0.8, "volume_at_300_K_Å3_per_atom": 15.03, "density_at_300_K_g_per_cm3": 3.69, "static_bulk_modulus_GPa": 101, "bulk_modulus_at_0_K_GPa": 98, "bulk_modulus_at_300_K_GPa": 95, "heat_capacity_at_constant_pressure_at_300_K_J_per_K_mol_atoms": 22.8, "specific_heat_at_300_K_J_per_g_K": 0.681, "electrons_part_of_heat_capacity_J_per_K_mol_atoms": 0.2, "calculated_wavevectors": [{"at": "M", "modes_as_cm-1_and_gruneisen_parameter": [[91, 1.4], [94, 1.9], [115, 1.8], [119, 1.7], [139, 2.3], [149, 1.9], [154, 1.7], [154, 1.3], [160, 1.5], [162, 1.8], [162, 2.1], [165, 1.6], [165, 1.7], [173, 1.75], [178, 1.58], [183, 1.51], [188, 1.88], [188, 1.51], [195, 1.53], [197, 1.38], [199, 1.74], [199, 1.87], [202, 1.51], [205, 1.8], [207, 1.48], [211, 1.39], [213, 1.43], [214, 1.71], [216, 1.39], [220, 1.39], [221, 1.76], [221, 1.6], [224, 1.47], [227, 1.84], [227, 1.52], [231, 1.35], [233, 1.67], [236, 1.93], [237, 1.8], [239, 1.21], [240, 1.79], [242, 1.97], [243, 1.73], [245, 1.43], [252, 1.51], [253, 1.61], [254, 1.98], [254, 1.16], [257, 1.8], [258, 1.76], [258, 1.57], [265, 1.77], [266, 1.78], [267, 1.84], [270, 1.66], [275, 1.57], [276, 1.5], [280, 1.82], [280, 1.75], [282, 1.77], [289, 1.91], [289, 1.88], [290, 1.82], [294, 1.59], [314, 1.89], [316, 1.83], [349, 1.41], [357, 1.32], [363, 1.37], [363, 1.4], [382, 1.32], [382, 1.3], [393, 1.39], [401, 1.4], [404, 1.38], [404, 1.32], [419, 1.48], [430, 1.46]]}]}, "measured": ["Measured: density 3.708 g/cm³ (X-ray)."], "ground_state": {"method": "r²SCAN", "program": "dft", "energy_above_hull_meV_per_atom": 0, "magnetic_order": "antiferromagnetic"}, "notes_on_the_results": {"notes": ["The wavevectors were chosen by the learned potential PET-OMat, which gives 14.4 × 10⁻⁶/K for the mean coefficient at 300 K, on a structure that the potential relaxed and DFT didn't. In our tests on smaller cells such a set typically missed a denser one's mean coefficient by 1%, and one time in ten by 4%, and an axis by three times as much.", "By 1300 K its length along an axis has changed by over 1.7%, beyond which this first-order theory isn't trusted. At face value, and if the crystal stays solid, its mean coefficient is 15.6 × 10⁻⁶/K at 1300 K, which isn't counted as a result.", "No mode at these wavevectors has a negative Grüneisen parameter.", "In DFT the crystal has no imaginary mode at the wavevectors that were calculated for these numbers, near the volume that zero-point motion gives it. The electrons are smeared by 0.25 eV, which can hide an instability that comes from states near the Fermi level. The crystal is stable throughout the zone in the learned potential PET-OMat, on a structure that the potential relaxed and DFT didn't.", "A separate calculation of its harmonic spectrum, by frozen waves, found no imaginary mode at its own wavevectors."]}, "run_times": {"this_property": ["The learned potential PET-OMat, relaxation, and quasi-harmonic phonons in supercells (26-atom unit cell): 5.5 min on 4 vCPUs (AMD EPYC).", "r²SCAN single point, 70 runs (spin-polarised): from 20 s (26 atoms, 5×5×5 k-mesh) to 4.1 min (52 atoms, 36 k-points) on 16 vCPUs (Intel Xeon), summing to 2.2 h.", "Together these used 35 vCPU-hours."]}}